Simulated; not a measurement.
{"formula": "CsScSnF6", "space_group": "P3", "property": "band gap", "method": {"name": "HSE06, without phonons or spin–orbit coupling, but for the values that name the coupling", "program": "dft"}, "notes": ["HSE06's band edges were sought on its k-mesh, at points where the ground state's bands lie at or near their edges, and where its own levels pointed to a narrower gap. So a place that symmetry doesn't fix is usually taken from those bands, and is only rough.", "The change that spin–orbit coupling makes to the gap is from HSE06 made self-consistent with it.", "Coordinates of k are in the reciprocal axes of the conventional cell."], "structure": {"cell": {"a": 5.971, "c": 5.796}, "sites": [["Cs", "1a", 0, 0, 0], ["Sc", "1b", "1/3", "2/3", 0.4314], ["Sn", "1c", "2/3", "1/3", 0.4813], ["F", "3d", -0.0115, 0.4587, 0.2391], ["F", "3d", 0.112, 0.7604, 0.6046]], "relaxed_in": "r²SCAN", "starting_structure": "a calculated one from the Alexandria database"}, "values": {"band_gap_eV": 5.97, "gap_type": "indirect", "valence_top_at": "near k = (0.33, 0.33, 0.46)", "conduction_bottom_at": "A", "least_direct_gap_eV": 6.09, "least_direct_gap_at": "M", "band_gap_with_spin_orbit_eV": 5.94, "least_direct_gap_with_spin_orbit_eV": 6.05}, "ground_state": {"method": "r²SCAN", "program": "dft", "energy_above_hull_meV_per_atom": 68, "band_gap_eV": 5.11, "band_gap_with_spin_orbit_eV": 5.08, "magnetic_order": "none"}, "notes_on_the_results": {"on_the_method": {"known_error": "In our tests on ten ionic halides to which it gave 4 to 6 eV, HSE06 was 1.1 to 2.6 eV narrower than the measured band gap."}}, "run_times": {"this_property": ["HSE06 single point with band energies, 2 runs (9 atoms): 14 s (3×3×3 k-mesh, bands at 3 k-points) and 16 s (4×4×4 k-mesh, bands at 1 k-point) on 16 vCPUs (Intel Xeon).", "HSE06+SOC single point with band energies (9 atoms, 3×3×3 k-mesh, bands at 3 k-points): 3.5 min on 16 vCPUs (Intel Xeon).", "Together these used 64 vCPU-minutes."]}}